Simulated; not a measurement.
{"series": "recombinative desorption, as the site's atoms change (reaction: Cl* + H* → HCl(g); crystal: Si; face: (001)-2×1 with rebonded SB steps; cover of the other sites: none; site: two neighbouring rebonded atoms at a step's foot)", "what_changes": "the site's atoms", "about": "These values are gathered from the members' own records, and the series may have further members that aren't given here. A pair of members is compared in the methods that have both. The methods disagree on it if two put it in opposite orders, each by more than any stated margin, and it's otherwise too close to tell if one is within that margin. Signs are counted likewise. A percentage is null where the mean size is within the margin. Agreement between methods doesn't show that they're right.", "quantities": [{"quantity": "the largest rise on the whole way from the reactants to the products, any desorption included, in eV", "methods_and_checks": ["Plane-wave PAW DFT on slabs in the DFT code, with no zero-point terms. A learned potential proposed the structures, r²SCAN+rVV10 converged them, and any other method is a single point on those. This sort of step missed our check against measurements. Against 6 measured barriers to the desorption of H₂ from Si, Ge and diamond, and of HCl and HBr from Ge, with zero-point terms added and the lowest of our mechanisms for each, r²SCAN+rVV10 was off by 0.33 eV on average (15% of their mean size), and too high in 4. On the same structures the error was 0.34 eV (15%) in HSE06-D3(BJ), 0.43 eV (19%) in rev-vdW-DF2, 0.49 eV (21%) in RPBE. Of 8 differences over 0.3 eV between those cases, r²SCAN+rVV10 had the right sign in 8, and was off by 0.63 eV (39%) on average. Most of the references rest on desorption peaks with an assumed prefactor, and are uncertain by about 15%. The largest misses, on diamond, are each for one mechanism. RPBE has no dispersion term, so can put a state that dispersion binds, as it does a large adsorbed molecule, far too high. The methods' agreement is therefore also counted without it."], "members": [{"member": "at two neighbouring rebonded atoms at a step's foot (Ge–Cl and Ge–H)", "note": "No saddle was found. Its own record lists a doubt.", "r²SCAN+rVV10": 2.13, "HSE06-D3(BJ)": 2.08, "rev-vdW-DF2": 1.79, "RPBE": 1.47}, {"member": "at two neighbouring rebonded atoms at a step's foot (Si–Cl and Ge–H)", "note": "No saddle was found. Its own record lists a doubt.", "r²SCAN+rVV10": 2.62, "HSE06-D3(BJ)": 2.57, "rev-vdW-DF2": 2.27, "RPBE": 1.94}, {"member": "at two neighbouring rebonded atoms at a step's foot (Si–Cl and Si–H)", "note": "Other bonds changed too, so its value isn't this step's."}], "agreement": {"margin": 0.03, "all methods but RPBE": {"on_each_member's_sign": {"agree": 2, "disagree": 0}, "on_each_pair's_order": {"agree": 1, "disagree": 0}}, "all methods": {"on_each_member's_sign": {"agree": 2, "disagree": 0}, "on_each_pair's_order": {"agree": 1, "disagree": 0}}, "HSE06-D3(BJ) against r²SCAN+rVV10": {"on_each_member's_sign": {"agree": 2, "disagree": 0}, "on_each_pair's_order": {"agree": 1, "disagree": 0}, "mean_difference": -0.05, "mean_absolute_difference_as_percent_of_the_mean_size": 2.1, "mean_absolute_difference_in_changes_between_members_as_percent_of_their_mean_size": 0.0}, "rev-vdW-DF2 against r²SCAN+rVV10": {"on_each_member's_sign": {"agree": 2, "disagree": 0}, "on_each_pair's_order": {"agree": 1, "disagree": 0}, "mean_difference": -0.345, "mean_absolute_difference_as_percent_of_the_mean_size": 14.5, "mean_absolute_difference_in_changes_between_members_as_percent_of_their_mean_size": 2.0}, "RPBE against r²SCAN+rVV10": {"on_each_member's_sign": {"agree": 2, "disagree": 0}, "on_each_pair's_order": {"agree": 1, "disagree": 0}, "mean_difference": -0.67, "mean_absolute_difference_as_percent_of_the_mean_size": 28.2, "mean_absolute_difference_in_changes_between_members_as_percent_of_their_mean_size": 4.1}}}, {"quantity": "the reaction energy, in eV", "methods_and_checks": ["Plane-wave PAW DFT on slabs in the DFT code, with no zero-point terms. A learned potential proposed the structures, r²SCAN+rVV10 converged them, and any other method is a single point on those. This sort of step missed our check against measurements. Against 6 measured barriers to the desorption of H₂ from Si, Ge and diamond, and of HCl and HBr from Ge, with zero-point terms added and the lowest of our mechanisms for each, r²SCAN+rVV10 was off by 0.33 eV on average (15% of their mean size), and too high in 4. On the same structures the error was 0.34 eV (15%) in HSE06-D3(BJ), 0.43 eV (19%) in rev-vdW-DF2, 0.49 eV (21%) in RPBE. Of 8 differences over 0.3 eV between those cases, r²SCAN+rVV10 had the right sign in 8, and was off by 0.63 eV (39%) on average. Most of the references rest on desorption peaks with an assumed prefactor, and are uncertain by about 15%. The largest misses, on diamond, are each for one mechanism. RPBE has no dispersion term, so can put a state that dispersion binds, as it does a large adsorbed molecule, far too high. The methods' agreement is therefore also counted without it."], "members": [{"member": "at two neighbouring rebonded atoms at a step's foot (Ge–Cl and Ge–H)", "note": "Its own record lists a doubt.", "r²SCAN+rVV10": 2.13, "HSE06-D3(BJ)": 2.08, "rev-vdW-DF2": 1.79, "RPBE": 1.47}, {"member": "at two neighbouring rebonded atoms at a step's foot (Si–Cl and Ge–H)", "note": "Its own record lists a doubt.", "r²SCAN+rVV10": 2.62, "HSE06-D3(BJ)": 2.57, "rev-vdW-DF2": 2.27, "RPBE": 1.94}, {"member": "at two neighbouring rebonded atoms at a step's foot (Si–Cl and Si–H)", "note": "Other bonds changed too, so its value isn't this step's."}], "agreement": {"margin": 0.03, "all methods but RPBE": {"on_each_member's_sign": {"agree": 2, "disagree": 0}, "on_each_pair's_order": {"agree": 1, "disagree": 0}}, "all methods": {"on_each_member's_sign": {"agree": 2, "disagree": 0}, "on_each_pair's_order": {"agree": 1, "disagree": 0}}, "HSE06-D3(BJ) against r²SCAN+rVV10": {"on_each_member's_sign": {"agree": 2, "disagree": 0}, "on_each_pair's_order": {"agree": 1, "disagree": 0}, "mean_difference": -0.05, "mean_absolute_difference_as_percent_of_the_mean_size": 2.1, "mean_absolute_difference_in_changes_between_members_as_percent_of_their_mean_size": 0.0}, "rev-vdW-DF2 against r²SCAN+rVV10": {"on_each_member's_sign": {"agree": 2, "disagree": 0}, "on_each_pair's_order": {"agree": 1, "disagree": 0}, "mean_difference": -0.345, "mean_absolute_difference_as_percent_of_the_mean_size": 14.5, "mean_absolute_difference_in_changes_between_members_as_percent_of_their_mean_size": 2.0}, "RPBE against r²SCAN+rVV10": {"on_each_member's_sign": {"agree": 2, "disagree": 0}, "on_each_pair's_order": {"agree": 1, "disagree": 0}, "mean_difference": -0.67, "mean_absolute_difference_as_percent_of_the_mean_size": 28.2, "mean_absolute_difference_in_changes_between_members_as_percent_of_their_mean_size": 4.1}}}]}